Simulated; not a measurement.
{"material": "amorphous SiO₂/largely crystalline HfO₂ with an oxide layer of 50% Nb and 50% Sc, at 10.9×10¹⁴ cations/cm²", "family": "thinner and thicker dipole layers between amorphous silica and largely crystalline hafnia", "design": {"dopant": "Nb", "codopant": "Sc", "share": 50, "cations": 12}, "added_cations_1e14_per_cm2": {"Nb": 5.44, "Sc": 5.44}, "method": "Learned potentials made this structure. NEP89 quenched the two films, and PET-MAD relaxed them, and then, with every mass set to 25 u, melted the middle of the stack at 5000 K, held it at 3200 K for 4.5 ps, cooled it to 1400 K in 9 ps and then to 100 K, and relaxed it. r²SCAN at 500 eV (PAW, Γ point, dipole correction) then relaxed it for up to 12 steps, towards 0.12 eV/Å. Atoms tagged 0 stayed where the potentials put them, and those tagged 2 moved as one body. The undoped stacks' and crystalline oxides' values were calculated beforehand in the DFT code, with the same PAW files. A threshold shift is the vacuum step of a blank, which is the same stack with a layer of HfO₂, less this stack's. The blank's layer has as many cations as this one. What HSE06 adds to the blank is taken from a blank with eight. No cell was tested for whether bonds still join the silica to the hafnia.", "check_against_measurements": "At this dose the method failed its check. With La, Al and Y, mean shifts from the blank were 0.37 V off, where predicting no shift gives 0.29, though the three came out in the measured order. From the stack with no layer, which wasn't the check's zero, they were 0.20 V off. The measured values were interpolated or scaled from other doses, and the other elements and quantities are unchecked at this one. No measured shift was compared for Nb. Measured with Sc alone, in other stacks: −0.05 V for a whole film of its oxide, with fixed charge taken out (Adachi et al., ECS Transactions 11(4), 157, 2007).", "limits": "There is no silicon channel, gate metal or fixed charge, and the layer was put at the interface by hand. The potentials have no explicit long-range electrostatics. PET-MAD's energies favour large dipoles more than r²SCAN's do, so it probably exaggerates differences between layers. The slab's free faces can set its gap. The melt's height is fixed by an assumed volume for each oxide, which the added thickness mostly repeats.", "note": "This is one small glass. Its step scatters from glass to glass by 0.6 to 1.2 V, depending on the layer, so only the mean of many is a prediction. A state's shares are as the DFT code divides it among the atoms, and another division would give other shares.", "zero_of_the_shifts": "The blank only adds HfO₂ to HfO₂, which should shift nothing, yet its vacuum step lies 0.41 ± 0.05 V from that of the stack with no layer, for an unknown cause. So the zero of these shifts is unsure by about that much, and those from the blank were mostly more negative than the measured ones. This layer's mean shift is negative from the blank and positive from the stack with no layer, so the calculation doesn't show which way it moves a threshold.", "threshold_shift_of_all_cells_V": {"mean": -0.199, "standard_error": 0.065, "cells": 128, "mean_from_the_stack_with_no_layer": 0.211}, "r2SCAN": {"vacuum_step_hafnia_less_silica_eV": -1.894, "slab_gap_eV": 3.41, "highest_filled_state_shares": {"O": 0.94, "Si": 0.02, "Hf": 0.01, "Sc": 0.02, "Nb": 0.02}, "lowest_empty_state_shares": {"O": 0.31, "Si": 0.0, "Hf": 0.03, "Sc": 0.01, "Nb": 0.64}, "threshold_shift_V": 0.118, "largest_force_left_eV_per_angstrom": 0.52, "dopants": {"Nb": {"effective_coordination_number": 5.07, "oxygen_bond_angstrom": 1.944, "share_of_its_oxygens_on_Si": 0.07, "share_of_its_oxygens_on_Hf": 0.67}, "Sc": {"effective_coordination_number": 4.66, "oxygen_bond_angstrom": 2.068, "share_of_its_oxygens_on_Si": 0.42, "share_of_its_oxygens_on_Hf": 0.46}}, "Si_O_Si_bridges": 41, "oxygens_on_one_Si": 13, "O_O_bonds": 0}, "structure_from_the_learned_potentials": {"cell_angstrom": [10.5, 10.5, 31.0], "elements": "O Si O Si O O O O O O Si O Si O O O O Si O Si O O O Si O O Si O O O O Si Si Si O O Si O Si O O O O O O O Si Si Si O Si O Si Si O Si O O O O Si O Si Si O O O O O O Si O O Hf O O O O O O O Hf O O Hf O O Hf Hf Hf Hf O O O O O Hf O O O O O Hf O Hf Hf Hf O Hf O Hf Hf O O O Hf O Hf Hf O O O O Hf O O O O O O Hf O O Hf O O Hf O O Hf Hf O O O O O O O Sc O O O Nb Sc O O O Sc Nb O Sc O O O O O O O O O O Nb Sc O O O Nb Nb Sc Nb", "tags": "100011000101101101011011100110011111000111001110001001111000010000000100112112122211122211122211212112212121122112112112212212222112221121122211111111111111111111111111111111111111", "positions_angstrom": [[1.0, 3.241, 10.427], [8.499, 0.38, 6.628], [6.005, 5.307, 8.22], [9.253, 5.872, 7.163], [6.758, 1.275, 12.748], [7.094, 3.742, 9.974], [2.183, 1.842, 8.409], [8.112, 10.235, 8.071], [0.698, 2.908, 6.488], [6.27, 8.897, 9.353], [9.8, 2.844, 7.335], [9.313, 5.202, 10.371], [0.985, 1.895, 9.514], [5.594, 0.103, 7.602], [3.586, 6.308, 16.539], [9.015, 0.695, 11.587], [1.512, 9.627, 8.077], [6.475, 8.204, 10.793], [10.091, 1.973, 8.672], [9.092, 6.811, 10.062], [4.47, 3.699, 10.015], [7.318, 10.379, 5.616], [6.787, 0.821, 10.094], [3.968, 4.288, 11.429], [7.119, 9.31, 11.791], [7.854, 5.862, 6.33], [1.434, 7.113, 6.314], [0.42, 9.797, 12.787], [2.816, 8.203, 10.044], [1.994, 0.681, 6.048], [9.397, 4.352, 7.702], [1.124, 8.593, 16.035], [0.11, 0.595, 11.93], [1.238, 3.34, 12.046], [9.392, 6.809, 13.591], [5.054, 7.674, 11.34], [5.011, 2.874, 6.413], [5.503, 6.865, 6.113], [4.252, 7.87, 6.12], [7.553, 6.992, 10.634], [9.214, 3.763, 15.065], [0.942, 0.628, 10.512], [9.069, 6.907, 8.426], [4.816, 9.271, 5.405], [10.197, 7.648, 10.82], [3.364, 5.712, 10.954], [8.266, 4.179, 10.92], [2.5, 8.381, 8.469], [2.096, 2.129, 6.804], [8.59, 2.023, 6.606], [3.478, 7.302, 11.243], [5.71, 4.23, 5.832], [5.738, 3.947, 9.096], [5.545, 4.791, 13.935], [5.932, 6.366, 13.885], [7.4, 0.411, 11.586], [8.5, 3.548, 12.293], [1.685, 7.072, 7.933], [0.053, 6.23, 6.195], [9.991, 10.393, 6.322], [1.025, 9.971, 6.547], [5.278, 4.381, 12.368], [6.66, 10.376, 8.783], [6.28, 5.552, 6.619], [3.852, 8.416, 7.587], [5.303, 1.534, 5.531], [3.381, 3.003, 6.379], [5.571, 2.79, 7.958], [1.128, 8.597, 5.719], [0.571, 1.987, 12.699], [5.718, 0.02, 5.978], [2.946, 6.941, 5.628], [8.416, 8.27, 17.807], [4.644, 4.223, 20.306], [6.451, 9.31, 23.776], [7.024, 2.709, 16.889], [1.16, 0.615, 21.696], [6.449, 4.063, 23.777], [6.312, 0.17, 19.831], [8.202, 3.737, 25.588], [8.201, 8.989, 25.588], [4.699, 5.178, 24.07], [0.908, 8.285, 21.989], [9.912, 5.688, 19.898], [9.744, 1.498, 21.489], [9.95, 9.311, 23.772], [1.208, 1.295, 25.535], [8.2, 10.426, 24.062], [8.314, 4.199, 20.251], [10.389, 5.282, 14.501], [2.779, 6.897, 18.231], [9.953, 1.337, 23.581], [4.702, 1.295, 25.535], [2.947, 4.064, 23.778], [6.71, 3.852, 14.559], [3.327, 5.802, 19.967], [4.701, 10.425, 24.063], [6.311, 8.167, 19.754], [1.198, 3.735, 25.595], [2.579, 2.064, 16.94], [1.7, 4.965, 15.275], [6.45, 6.588, 23.586], [2.95, 7.841, 25.167], [4.845, 0.135, 21.913], [2.95, 2.588, 25.162], [1.252, 4.502, 20.058], [9.95, 2.591, 25.163], [1.796, 4.923, 18.148], [3.176, 1.283, 21.328], [1.196, 8.988, 25.589], [1.2, 5.176, 24.07], [9.825, 6.991, 21.503], [7.013, 2.577, 19.689], [2.953, 1.341, 23.575], [9.738, 0.139, 20.005], [2.712, 7.266, 21.572], [4.696, 3.735, 25.591], [6.423, 6.769, 21.415], [8.069, 9.304, 19.482], [9.953, 4.06, 23.776], [8.193, 1.298, 25.532], [1.261, 5.587, 21.829], [1.206, 6.548, 25.539], [1.199, 10.427, 24.062], [8.097, 8.0, 21.442], [2.955, 6.591, 23.583], [2.949, 9.316, 23.78], [9.95, 6.587, 23.585], [8.202, 6.547, 25.541], [8.256, 5.485, 21.908], [6.564, 1.475, 21.48], [6.448, 1.338, 23.576], [4.701, 8.985, 25.588], [6.451, 7.839, 25.167], [1.02, 7.577, 17.333], [8.168, 2.795, 21.798], [9.95, 7.843, 25.164], [4.813, 5.374, 22.003], [4.67, 7.929, 21.519], [6.448, 2.59, 25.16], [8.202, 5.177, 24.068], [4.7, 6.544, 25.545], [1.56, 10.304, 18.696], [10.251, 3.136, 20.325], [3.928, 8.62, 18.577], [7.373, 8.898, 15.24], [9.912, 8.248, 19.766], [0.646, 4.658, 12.733], [3.063, 6.397, 14.602], [4.794, 3.266, 18.393], [7.753, 0.246, 17.855], [1.697, 7.606, 19.804], [8.454, 10.001, 16.225], [2.977, 4.154, 16.534], [3.85, 0.74, 19.451], [9.331, 6.06, 16.142], [2.866, 9.472, 20.923], [0.483, 7.892, 12.639], [7.923, 4.439, 16.423], [4.141, 4.581, 14.733], [7.907, 2.397, 13.853], [2.413, 9.587, 16.243], [2.662, 7.455, 12.64], [1.296, 7.599, 14.756], [8.498, 0.959, 15.163], [8.544, 4.558, 18.188], [2.621, 3.136, 20.551], [4.94, 0.588, 17.147], [8.147, 0.226, 21.955], [6.459, 5.229, 20.044], [2.869, 3.371, 12.172], [0.914, 9.478, 20.23], [9.67, 6.759, 18.017], [10.276, 9.465, 16.016], [4.858, 2.618, 21.499], [6.834, 5.854, 16.282], [3.06, 0.422, 17.52], [6.058, 1.828, 18.139], [7.611, 7.042, 14.73], [4.773, 9.36, 20.094]]}, "structure_after_r2SCAN": {"cell_angstrom": [10.5, 10.5, 31.0], "elements": "O Si O Si O O O O O O Si O Si O O O O Si O Si O O O Si O O Si O O O O Si Si Si O O Si O Si O O O O O O O Si Si Si O Si O Si Si O Si O O O O Si O Si Si O O O O O O Si O O Hf O O O O O O O Hf O O Hf O O Hf Hf Hf Hf O O O O O Hf O O O O O Hf O Hf Hf Hf O Hf O Hf Hf O O O Hf O Hf Hf O O O O Hf O O O O O O Hf O O Hf O O Hf O O Hf Hf O O O O O O O Sc O O O Nb Sc O O O Sc Nb O Sc O O O O O O O O O O Nb Sc O O O Nb Nb Sc Nb", "tags": "100011000101101101011011100110011111000111001110001001111000010000000100112112122211122211122211212112212121122112112112212212222112221121122211111111111111111111111111111111111111", "positions_angstrom": [[1.029, 3.334, 10.374], [8.499, 0.38, 6.628], [6.005, 5.307, 8.22], [9.253, 5.872, 7.163], [6.612, 1.52, 12.631], [7.094, 3.811, 10.019], [2.183, 1.842, 8.409], [8.112, 10.235, 8.071], [0.698, 2.908, 6.488], [6.276, 8.923, 9.39], [9.8, 2.844, 7.335], [9.309, 5.293, 10.403], [0.986, 1.952, 9.505], [5.594, 0.103, 7.602], [3.447, 7.019, 16.601], [8.911, 1.031, 11.523], [1.512, 9.627, 8.077], [6.497, 8.319, 10.862], [10.091, 1.973, 8.672], [9.106, 6.9, 10.058], [4.501, 3.809, 10.079], [7.318, 10.379, 5.616], [6.722, 0.903, 10.027], [3.981, 4.413, 11.484], [7.147, 9.494, 11.793], [7.854, 5.862, 6.33], [1.434, 7.113, 6.314], [0.16, 10.031, 12.802], [2.837, 8.277, 10.037], [1.994, 0.681, 6.048], [9.397, 4.352, 7.702], [1.059, 9.337, 15.983], [-0.02, 0.821, 11.912], [1.242, 3.475, 11.993], [9.502, 7.063, 13.543], [5.061, 7.829, 11.422], [5.011, 2.874, 6.413], [5.503, 6.865, 6.113], [4.252, 7.87, 6.12], [7.58, 7.101, 10.694], [8.986, 4.072, 15.13], [0.889, 0.728, 10.549], [9.069, 6.907, 8.426], [4.816, 9.271, 5.405], [10.208, 7.789, 10.762], [3.387, 5.839, 11.008], [8.16, 4.41, 11.002], [2.5, 8.381, 8.469], [2.096, 2.129, 6.804], [8.59, 2.023, 6.606], [3.498, 7.43, 11.259], [5.71, 4.23, 5.832], [5.738, 3.947, 9.096], [5.464, 5.18, 14.014], [6.191, 6.601, 13.763], [7.322, 0.62, 11.537], [8.29, 3.994, 12.467], [1.685, 7.072, 7.933], [0.053, 6.23, 6.195], [9.991, 10.393, 6.322], [1.025, 9.971, 6.547], [5.216, 4.558, 12.506], [6.66, 10.376, 8.783], [6.28, 5.552, 6.619], [3.852, 8.416, 7.587], [5.303, 1.534, 5.531], [3.381, 3.003, 6.379], [5.571, 2.79, 7.958], [1.128, 8.597, 5.719], [0.529, 2.169, 12.672], [5.718, 0.02, 5.978], [2.946, 6.941, 5.628], [8.476, 8.749, 17.916], [4.636, 5.125, 20.403], [6.363, 10.317, 23.834], [6.948, 3.298, 17.279], [1.059, 1.543, 21.804], [6.361, 5.07, 23.835], [6.222, 1.242, 19.786], [8.114, 4.744, 25.646], [8.113, 9.995, 25.647], [4.611, 6.184, 24.129], [0.895, 9.184, 22.049], [9.813, 6.583, 19.938], [9.644, 2.418, 21.535], [9.862, 10.318, 23.831], [1.12, 2.302, 25.594], [8.112, 11.433, 24.121], [8.175, 5.167, 20.292], [10.264, 5.418, 14.379], [2.713, 7.789, 18.258], [9.865, 2.343, 23.64], [4.614, 2.302, 25.593], [2.86, 5.071, 23.836], [6.402, 4.107, 14.82], [3.26, 6.68, 19.946], [4.614, 11.432, 24.122], [6.256, 9.198, 19.822], [1.11, 4.742, 25.654], [2.323, 2.888, 16.975], [1.522, 5.607, 15.286], [6.362, 7.594, 23.644], [2.862, 8.848, 25.225], [4.786, 1.089, 21.948], [2.862, 3.595, 25.221], [1.153, 5.381, 20.12], [9.863, 3.597, 25.222], [1.548, 5.854, 18.204], [3.07, 2.235, 21.41], [1.108, 9.995, 25.648], [1.112, 6.182, 24.128], [9.783, 7.898, 21.546], [6.425, 3.795, 19.899], [2.865, 2.348, 23.634], [9.649, 1.03, 20.091], [2.686, 8.12, 21.583], [4.608, 4.742, 25.649], [6.35, 7.788, 21.471], [8.116, 10.044, 19.45], [9.866, 5.067, 23.835], [8.105, 2.305, 25.591], [1.187, 6.509, 21.875], [1.118, 7.554, 25.598], [1.111, 11.434, 24.12], [8.059, 8.93, 21.486], [2.867, 7.598, 23.641], [2.861, 10.322, 23.839], [9.862, 7.594, 23.644], [8.114, 7.554, 25.599], [8.183, 6.433, 21.976], [6.421, 2.446, 21.54], [6.361, 2.344, 23.635], [4.614, 9.991, 25.647], [6.363, 8.846, 25.226], [0.955, 8.354, 17.305], [8.058, 3.719, 21.727], [9.863, 8.85, 25.223], [4.681, 6.375, 22.037], [4.582, 8.907, 21.517], [6.36, 3.596, 25.219], [8.114, 6.184, 24.126], [4.613, 7.551, 25.603], [1.465, 11.236, 18.774], [10.166, 4.049, 20.41], [3.858, 9.594, 18.589], [7.282, 9.194, 15.323], [9.942, 9.158, 19.888], [0.625, 4.776, 12.694], [2.888, 7.018, 14.635], [4.434, 4.256, 18.319], [7.789, 0.711, 17.841], [1.724, 8.589, 19.839], [8.309, 10.432, 16.212], [2.855, 4.946, 16.688], [3.812, 1.753, 19.461], [9.25, 6.452, 16.028], [2.813, 10.511, 20.958], [0.462, 8.17, 12.579], [7.816, 4.884, 16.494], [4.023, 5.283, 14.774], [7.519, 2.743, 13.871], [2.256, 10.436, 16.272], [2.617, 7.672, 12.607], [1.4, 8.415, 14.721], [8.143, 1.371, 15.142], [8.514, 5.261, 18.251], [2.528, 4.025, 20.569], [4.736, 1.517, 17.128], [8.021, 1.212, 22.035], [6.384, 6.308, 20.095], [2.862, 3.476, 12.171], [0.854, 10.408, 20.349], [9.699, 7.216, 17.871], [10.153, 10.094, 15.899], [4.671, 3.586, 21.72], [6.752, 6.294, 16.275], [2.847, 1.26, 17.518], [5.596, 2.72, 18.331], [7.702, 7.404, 14.717], [4.69, 10.356, 20.097]]}, "run_times": ["melt and quench of 2 cells with the learned potential PET-MAD, 64 runs (180 atoms): 2,268 to 5,567 s each on 4 vCPUs (AMD EPYC, Intel Xeon).", "r²SCAN relaxation, 128 runs (180 atoms): 93 to 1,139 s each on 16 vCPUs (AMD EPYC, Intel Xeon).", "HSE06 single point, 4 runs (180 atoms): 490 to 1,133 s each on 16 vCPUs (AMD EPYC, Intel Xeon)."]}